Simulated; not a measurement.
{"formula": "HfSe3", "space_group": "P2_1/m", "property": "point defect", "of": {"defect": "Br on Se's site", "site": ["Se", "2e", 0.7372, 0.25, 0.4469]}, "method": {"name": "r²SCAN+rVV10 supercell at one k-point, searched from several starting structures in PBEsol, corrected for its size, and set against HSE06's band edges", "program": "VASP 6.6.1, with our DFT code for the band edges and the permittivity, and pydefect 0.10.1 for the correction", "known_error": "Twenty donors' levels were 0.15 eV from measured ones on average, but the seven deeper than 0.1 eV were 0.4 off and the worst 1.4; formation energies were 0.5 eV off for Schottky and Frenkel pairs, nearly all in halides, and a like calculation of neutral oxygen vacancies was 0.8 eV off."}, "notes": ["Br₂ is taken as no richer than at 1000 K and 1 bar, and all else is at 0 K.", "A DX centre isn't ruled out, since the search has missed that deep state of charge −1 in other such donors. Only the nearest neighbours are listed, so longer bonds may be left out.", "The remaining notes are on the crystal's structure and ground state.", "With spin–orbit coupling a gap in r²SCAN+rVV10 is usually too narrow, so it needn't be nearer the real one than the gap without."], "caution": "The crystal's structure or ground state is in some doubt; see the notes after the results.", "values": {"host_band_gap_eV": 0.94, "stable_charges": [1, 0], "transition_levels": [{"charges": "+1/0", "above_valence_band_eV": 0.9, "below_conduction_band_eV": 0.04, "kind": "shallow donor"}], "formation_energy_with_fermi_level_at_valence_band_top_eV": {"+1": 0.42, "0": 1.33}, "formation_energy_with_fermi_level_in_mid_gap_eV": 0.89, "growth_for_these_energies": {"favours_the_defect": "most", "chemical_potentials_from_elements_at_0_K_eV": {"Br": -1.08, "Se": -0.06}, "in_equilibrium_with": ["Br₂ gas at 1000 K and 1 bar", "solid HfSe₂ from the Materials Project"]}}, "structure": {"cell": {"a": 5.404, "b": 3.726, "c": 9.464, "beta": 97.66}, "sites": [["Hf", "2e", 0.214, 0.25, 0.3435], ["Se", "2e", 0.047, 0.25, 0.8259], ["Se", "2e", 0.6117, 0.25, 0.8307], ["Se", "2e", 0.7372, 0.25, 0.4469]], "relaxed_in": "r²SCAN+rVV10", "starting_structure": "a calculated one from the Materials Project"}, "ground_state": {"method": "r²SCAN+rVV10", "program": "our DFT code", "energy_above_hull_meV_per_atom": 0, "magnetic_order": "none"}, "notes_on_the_results": {"notes": ["Charges from +1 to −1 were calculated, in a supercell of 48 atoms whose images lie 10.3 Å apart. There, at one mean-value k-point, away from Γ, VASP relaxed ten defect structures with PBEsol, and then, with r²SCAN+rVV10, the best at each charge that the defect held. A relaxation stops, often at its first step in the second functional, once it is predicted to gain under 4 meV more in the first or 8 meV in the second, and that gain is counted. One that runs out of steps may have up to 50 meV left. The size correction (after Kumagai and Oba) uses a static permittivity of 6.7 to 16.5 by axis. Of three sites it is on the one that is lowest at a charge of +1, by 0.71 and 0.72 eV in PBEsol. Its other charges were started only there, and on another site its levels may differ.", "Aligned by the mean electrostatic potential, HSE06's valence-band top lies 0.20 eV below r²SCAN+rVV10's, and its conduction-band bottom 0.22 eV above r²SCAN+rVV10's, whose gap is 0.52 eV with the supercell's settings. These values leave out spin–orbit coupling, which narrows the ground state's gap by 0.11 eV. Unless it is said below, a deep level stays put while those edges move, so its depth changes by that edge's shift.", "The level (+1/0) is shallow: no deeper state of its electron was found by a search that began in PBEsol, and a hydrogen-like model with a calculated band mass of 0.42 free-electron masses binds it by roughly 0.041 eV.", "At a charge of +1, it has 4 Hf at 2.78 to 2.97 Å, where Se had 4 Hf at 2.71 to 2.88 Å.", "The remaining notes are on the crystal's structure and ground state.", "At its size, the gap in r²SCAN+rVV10 is typically 20 to 40% too narrow, by our tests, and can be under half the real one."]}, "run_times": {"this_property": ["Our DFT code, r²SCAN single point, 2 runs (8 atoms): 7 s (48 k-points) and 14 s (210 k-points) on 4 vCPUs (AMD EPYC).", "Our DFT code, r²SCAN single point with band energies (8 atoms, 126 k-points, bands at 191 k-points): 7 s on 16 vCPUs (AMD EPYC).", "Our DFT code, r²SCAN single point with band energies, 3 runs (8 atoms): from 10 s (126 k-points, bands at 19 k-points) to 12 s (126 k-points, bands at 24 k-points) on 4 vCPUs (AMD EPYC), summing to 33 s.", "Our DFT code, HSE06 single point with band energies (8 atoms, 80 k-points, bands at 4 k-points): 2.0 min on 16 vCPUs (Intel Xeon).", "Our DFT code, r²SCAN DFPT Γ-point phonons, permittivity and Born charges with their ground state (8 atoms, 126 k-points, 840-point k-mesh for the density and further k-points of its own for the field's response): 11 min on 16 vCPUs (AMD EPYC).", "pydefect, finite-size charge corrections, 9 runs: 2 to 3 s each on 4 vCPUs (AMD EPYC), summing to 19 s.", "Its runs, timed or not, include those on the perfect crystal, and any on an element, but not those behind its hull of competing phases."]}}